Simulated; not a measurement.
{"formula": "La3YSc4O12", "space_group": "Pm", "property": "phonon spectrum", "method": {"name": "harmonic phonons by finite displacements in r²SCAN", "program": "The DFT code for the forces and phonopy 4.13 for the interpolation, with our own scripts for the force constants and sums", "known_error": "In our tests of r²SCAN on insulators without moments, the highest optical frequency at Γ, without any longitudinal shift, was typically 1.3% from the measured one (91 crystals) and the entropy at 298 K 1.2% (62), with nine in ten within about 6 and 4%, but one soft polar mode was 30% too low."}, "notes": ["The force constants are from frozen waves at 8 distinct wavevectors, on a superlattice that is at least 11 Å across.", "The LO–TO splitting is from Born charges and ε∞ found by perturbation theory with r²SCAN.", "The optical frequencies at Γ are without the shift of the longitudinal modes.", "The sums over the modes are given whether or not the crystal survives to each temperature, and leave out anharmonicity and thermal expansion.", "An instability between the calculated wavevectors could be missed, as could a weak one to a uniform strain.", "The Debye temperature is that of a Debye spectrum with the same mean frequency, and can lie far from the usual one, which rests on the sound waves.", "The dispersion's lines are in the reciprocal axes of the conventional cell, and run from Γ up to the wave that doubles the primitive cell. A point with * is interpolated, which is least sure for the lowest branches, and can make a real mode imaginary. At ζ = 0 the longitudinal modes have their shift for that direction.", "Wavevectors q are in the reciprocal axes of the conventional cell.", "The remaining notes are on the crystal's structure and ground state.", "The gap in r²SCAN is typically 20 to 30% too narrow, by our tests."], "structure": {"cell": {"a": 5.615, "b": 8.053, "c": 5.783, "beta": 90.09}, "sites": [["La", "1a", 0, 0, 0], ["La", "1a", 0.4758, 0, 0.4926], ["La", "1b", 0.4996, 0.5, 0.5888], ["Y", "1b", 0.9705, 0.5, 0.101], ["Sc", "2c", 0.4875, 0.2546, 0.0416], ["Sc", "2c", 0.9912, 0.2534, 0.5444], ["O", "1a", 0.5857, 0, 0.07], ["O", "1a", 0.8922, 0, 0.5778], ["O", "1b", 0.0897, 0.5, 0.4876], ["O", "1b", 0.3607, 0.5, 0.008], ["O", "2c", 0.1942, 0.1965, 0.2468], ["O", "2c", 0.2945, 0.2012, 0.7395], ["O", "2c", 0.6984, 0.308, 0.3333], ["O", "2c", 0.7962, 0.3144, 0.8484]], "relaxed_in": "r²SCAN", "starting_structure": "a calculated one from the Materials Project"}, "values": {"has_imaginary_modes": false, "highest_frequency_cm-1": 669, "optical_frequencies_at_gamma_cm-1": [94, 103, 104, 119, 123, 125, 127, 137, 148, 157, 163, 164, 186, 187, 192, 212, 228, 234, 246, 248, 265, 279, 286, 287, 290, 298, 318, 322, 322, 328, 331, 334, 347, 352, 359, 366, 370, 395, 414, 416, 416, 426, 434, 453, 454, 466, 473, 475, 480, 486, 486, 506, 510, 538, 611, 652, 668], "highest_longitudinal_frequency_at_gamma_cm-1": 669, "frequencies_at_zone_boundary_cm-1": {"q = (1/2, 0, 1/2)": [65, 72, 77, 89, 97, 101, 106, 107, 113, 121, 164, 168, 170, 177, 196, 199, 206, 220, 227, 228, 231, 239, 240, 247, 252, 256, 290, 292, 293, 303, 309, 320, 328, 332, 351, 351, 352, 357, 366, 376, 397, 408, 409, 416, 436, 448, 456, 470, 470, 484, 485, 492, 498, 500, 548, 553, 618, 634, 638, 652], "q = (0, 1/2, 0)": [69, 76, 77, 81, 95, 98, 112, 115, 129, 133, 138, 142, 157, 158, 175, 186, 193, 209, 218, 229, 236, 250, 261, 267, 275, 284, 286, 300, 307, 311, 319, 319, 333, 336, 344, 350, 354, 357, 364, 375, 408, 410, 420, 429, 443, 455, 463, 467, 478, 479, 486, 486, 493, 496, 501, 504, 619, 640, 659, 667], "q = (0, 1/2, 1/2)": [77, 80, 81, 84, 88, 93, 101, 110, 125, 127, 128, 142, 182, 190, 193, 196, 202, 213, 217, 232, 254, 261, 264, 268, 287, 289, 291, 293, 310, 316, 319, 322, 333, 338, 342, 349, 357, 369, 373, 376, 387, 390, 393, 401, 450, 455, 461, 466, 480, 485, 487, 488, 499, 500, 501, 507, 646, 653, 656, 664], "q = (1/2, 1/2, 1/2)": [79, 86, 89, 89, 96, 103, 103, 108, 122, 126, 129, 144, 196, 202, 202, 205, 208, 209, 216, 220, 221, 226, 229, 244, 282, 285, 286, 296, 297, 300, 300, 311, 336, 345, 345, 360, 369, 372, 376, 384, 386, 390, 391, 391, 445, 448, 455, 465, 469, 481, 481, 494, 523, 523, 526, 530, 631, 636, 644, 652], "q = (0, 0, 1/2)": [82, 86, 89, 93, 99, 102, 104, 110, 120, 125, 127, 144, 165, 167, 196, 200, 202, 212, 221, 235, 246, 250, 253, 257, 285, 292, 294, 296, 300, 303, 325, 326, 337, 339, 343, 349, 360, 369, 378, 379, 383, 391, 396, 402, 447, 454, 465, 469, 477, 483, 487, 487, 495, 505, 510, 514, 644, 649, 654, 658], "q = (1/2, 1/2, 0)": [82, 87, 87, 91, 96, 99, 105, 109, 110, 119, 123, 133, 164, 175, 177, 180, 217, 219, 230, 239, 248, 248, 256, 267, 275, 279, 286, 288, 312, 314, 320, 326, 328, 337, 337, 340, 355, 362, 362, 378, 380, 392, 393, 405, 449, 451, 454, 470, 472, 475, 476, 487, 515, 515, 529, 530, 643, 651, 659, 663], "q = (1/2, 0, 0)": [83, 85, 87, 92, 92, 95, 103, 105, 118, 120, 143, 152, 161, 164, 172, 182, 218, 221, 227, 232, 232, 236, 246, 259, 262, 275, 296, 305, 313, 319, 319, 325, 329, 333, 339, 343, 350, 353, 378, 379, 388, 390, 395, 401, 444, 450, 460, 461, 469, 476, 478, 489, 516, 518, 528, 533, 645, 647, 657, 658]}, "dispersion_cm-1": {"(ζ, 0, 0)": {"ζ = 0": [0, 0, 0, 94, 104, 104, 119, 123, 125, 128, 137, 148, 158, 164, 186, 186, 192, 206, 212, 228, 234, 246, 248, 268, 279, 287, 290, 297, 303, 319, 322, 322, 330, 333, 342, 347, 352, 366, 370, 393, 414, 416, 416, 426, 434, 453, 454, 466, 473, 475, 480, 486, 486, 488, 506, 538, 611, 650, 663, 668], "ζ = 1/4*": [53, 55, 92, 96, 97, 105, 110, 114, 122, 123, 125, 145, 156, 172, 183, 194, 196, 205, 209, 227, 231, 240, 263, 263, 274, 280, 293, 294, 314, 323, 328, 329, 334, 338, 340, 345, 347, 354, 359, 378, 395, 399, 411, 421, 438, 453, 456, 463, 471, 477, 479, 487, 499, 505, 520, 537, 626, 648, 660, 666], "ζ = 1/2": [83, 85, 87, 92, 92, 95, 103, 105, 118, 120, 143, 152, 161, 164, 172, 182, 218, 221, 227, 232, 232, 236, 246, 259, 262, 275, 296, 305, 313, 319, 319, 325, 329, 333, 339, 343, 350, 353, 378, 379, 388, 390, 395, 401, 444, 450, 460, 461, 469, 476, 478, 489, 516, 518, 528, 533, 645, 647, 657, 658]}, "(0, ζ, 0)": {"ζ = 0": [0, 0, 0, 94, 103, 104, 119, 124, 125, 127, 148, 157, 162, 163, 177, 187, 187, 199, 212, 228, 234, 246, 248, 265, 279, 286, 287, 298, 307, 319, 321, 328, 331, 334, 345, 350, 359, 362, 370, 395, 414, 415, 416, 426, 434, 444, 453, 454, 470, 475, 478, 486, 486, 506, 510, 538, 605, 643, 652, 669], "ζ = 1/4*": [40, 43, 66, 92, 99, 103, 115, 118, 120, 129, 147, 151, 160, 162, 177, 185, 191, 207, 210, 232, 238, 244, 257, 262, 273, 280, 292, 299, 310, 316, 321, 326, 329, 332, 348, 352, 354, 360, 364, 384, 410, 412, 421, 427, 438, 453, 458, 463, 470, 475, 479, 486, 488, 502, 507, 524, 612, 642, 655, 669], "ζ = 1/2": [69, 76, 77, 81, 95, 98, 112, 115, 129, 133, 138, 142, 157, 158, 175, 186, 193, 209, 218, 229, 236, 250, 261, 267, 275, 284, 286, 300, 307, 311, 319, 319, 333, 336, 344, 350, 354, 357, 364, 375, 408, 410, 420, 429, 443, 455, 463, 467, 478, 479, 486, 486, 493, 496, 501, 504, 619, 640, 659, 667]}, "(0, 0, ζ)": {"ζ = 0": [0, 0, 0, 94, 103, 106, 119, 123, 125, 128, 137, 148, 160, 163, 164, 186, 192, 212, 217, 228, 235, 247, 248, 268, 284, 287, 290, 294, 299, 319, 322, 328, 328, 331, 347, 352, 359, 366, 370, 395, 406, 414, 416, 423, 434, 448, 454, 458, 466, 473, 480, 484, 486, 505, 509, 535, 611, 650, 663, 668], "ζ = 1/4*": [52, 58, 82, 98, 98, 108, 111, 119, 124, 126, 128, 147, 151, 168, 178, 184, 206, 212, 222, 228, 235, 246, 257, 263, 275, 287, 292, 295, 305, 323, 327, 330, 333, 335, 340, 351, 356, 361, 364, 382, 401, 406, 410, 416, 441, 454, 461, 466, 469, 470, 483, 486, 487, 501, 517, 526, 623, 649, 661, 665], "ζ = 1/2": [82, 86, 89, 93, 99, 102, 104, 110, 120, 125, 127, 144, 165, 167, 196, 200, 202, 212, 221, 235, 246, 250, 253, 257, 285, 292, 294, 296, 300, 303, 325, 326, 337, 339, 343, 349, 360, 369, 378, 379, 383, 391, 396, 402, 447, 454, 465, 469, 477, 483, 487, 487, 495, 505, 510, 514, 644, 649, 654, 658]}}, "density_of_states": {"bin_width_cm-1": 40, "percent_of_modes": [0, 3, 12, 6, 7, 8, 7, 9, 11, 8, 4, 10, 8, 2, 0, 2, 5]}, "mean_frequency_cm-1": 318, "mean_frequency_by_element_cm-1": {"La": 131, "Y": 162, "Sc": 299, "O": 383}, "debye_temperature_of_the_mean_frequency_K": 609, "widest_gap_cm-1": 52, "branch_groups": [{"branches": 56, "range_cm-1": [0, 553], "kinetic_energy_percent": {"O": 58, "Sc": 21, "La": 16}}, {"branches": 4, "range_cm-1": [605, 669], "kinetic_energy_percent": {"O": 92}}], "zero_point_energy_meV_per_atom": 59.1, "vibrational_free_energy_meV_per_atom": {"50 K": 59, "100 K": 57, "200 K": 48, "298 K": 30, "600 K": -62, "1000 K": -240}, "vibrational_entropy_J_per_K_mol_atoms": {"50 K": 1.3, "100 K": 5.0, "200 K": 13.5, "298 K": 20.9, "600 K": 36.3, "1000 K": 48.6}, "isochoric_heat_capacity_J_per_K_mol_atoms": {"50 K": 3.0, "100 K": 8.3, "200 K": 16.3, "298 K": 20.1, "600 K": 23.5, "1000 K": 24.4}, "isochoric_specific_heat_at_298_K_J_per_g_K": 0.458, "mean_on_site_force_constant_N_per_m": {"La": 193, "Y": 184, "Sc": 268, "O": 158}, "rms_displacement_along_one_axis_at_298_K_Å": {"La": 0.072, "Y": 0.076, "Sc": 0.062, "O": 0.084}, "rms_displacement_along_one_axis_at_0_K_Å": {"La": 0.034, "Y": 0.038, "Sc": 0.039, "O": 0.058}, "rms_displacement_by_axis_at_298_K_Å": {"La": {"a": 0.072, "b": 0.072, "c": 0.071}, "Y": {"a": 0.074, "b": 0.086, "c": 0.067}, "Sc": {"a": 0.062, "b": 0.062, "c": 0.062}, "O": {"a": 0.082, "b": 0.087, "c": 0.083}}}, "ground_state": {"method": "r²SCAN", "program": "dft", "energy_above_hull_meV_per_atom": 13, "magnetic_order": "none"}, "notes_on_the_results": {"notes": ["The zone's boundary is listed only where a wave doubles the cell. The softest mode there has 39% of its kinetic energy on La, 32% on Y and 19% on O, and moves the atoms mostly along b."]}, "run_times": {"this_property": ["r²SCAN single point, 69 runs (20 atoms, 32 k-points): 19 to 27 s each on 4 vCPUs (AMD EPYC), summing to 27 min.", "r²SCAN single point, 222 runs (40 atoms, 16 k-points): 9 to 22 s each on 16 vCPUs, summing to 59 min.", "r²SCAN DFPT permittivity and Born charges with their ground state (20 atoms, 36 k-points, further k-points of its own for the field's response): 21 s on 16 vCPUs (AMD EPYC).", "phonopy, phonon spectrum and thermal properties from given force constants (20 atoms): 6 s on 4 vCPUs (AMD EPYC).", "phonopy, phonon density of states from given force constants (20 atoms): 3 s on 4 vCPUs (AMD EPYC).", "phonopy, phonon dispersion from given force constants (20 atoms): 2 s on 4 vCPUs (AMD EPYC).", "Together these used 18 vCPU-hours."]}}